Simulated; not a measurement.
{"formula": "Cs5Np2F12", "space_group": "P-1", "property": "magnetic ground state among collinear orders", "method": {"name": "r²SCAN+U (U = 1 eV on Np)", "program": "dft", "known_error": "Our tests don't give its error for the magnetic order of a compound of Np or Pu, and it can choose the wrong order, or give one to a crystal that really has none. Its competing phases and elements may have used any of our builds. Put on one zero, their energies agreed within 0.13 meV per atom in nine of ten, but about one magnetic run in fifty ended in another state."}, "notes": ["The moments are spins alone, and a site's is that within a sphere whose radius is about 0.4 of its atom's shortest bond.", "The values with spin–orbit coupling rest on a further run, with no atom moved and the spins started along c. All the others leave it out. A small change in an actinide's spin doesn't show that the coupling matters little.", "The polarisation is averaged over about 0.1 eV.", "The moments on neptunium are the spins alone, without the orbital moment, which opposes the spin and is usually as large or larger. The real moments on neptunium, and their order, may be quite different, or they may vanish."], "caution": "Some of these results are doubtful; see the notes after them.", "structure": {"cell": {"a": 7.892, "b": 8.186, "c": 8.192, "alpha": 119.64, "beta": 108.49, "gamma": 94.22}, "sites": [["Cs", "1a", 0, 0, 0], ["Cs", "2i", 0.0384, 0.6277, 0.3051], ["Cs", "2i", 0.446, 0.2419, 0.4846], ["Np", "2i", 0.4963, 0.7507, 0.0019], ["F", "2i", 0.2722, 0.7508, 0.1275], ["F", "2i", 0.2933, 0.6192, 0.6667], ["F", "2i", 0.2966, 0.3619, 0.1507], ["F", "2i", 0.3152, 0.0187, 0.6624], ["F", "2i", 0.3545, 0.4065, 0.8377], ["F", "2i", 0.3609, 0.0114, 0.0379]], "relaxed_in": "r²SCAN+U (U = 1 eV on Np)", "starting_structure": "a calculated one from the Alexandria database"}, "values": {"magnetic_order": "ferromagnetic", "kind_of_order_is_decided_in_this_method": false, "net_moment_μB_per_formula_unit": 7.0, "magnetisation_T": 0.19, "site_moments_μB": {"Np": 3.04}, "spin_polarisation_at_fermi_level_percent": 100, "whole_band_gap_of_the_insulating_spin_eV": 6.38, "with_spin_orbit": {"sizes_of_spin_moments_μB": {"Np": 2.91}, "net_spin_moment_μB_per_formula_unit": 6.73}, "without_it_on_the_same_k_points": {"sizes_of_spin_moments_μB": {"Np": 3.04}, "net_spin_moment_μB_per_formula_unit": 7.0}, "list_of_orders": [{"order": "spins opposed in none of the Np–Np pairs at 4.09 Å, all at 7.07 Å and all at 7.89 Å", "energy_meV_per_magnetic_atom": -0.3}, {"order": "spins opposed in none of the Np–Np pairs at 4.09 Å, all at 7.07 Å and none at 7.89 Å", "energy_meV_per_magnetic_atom": -0.2}, {"order": "spins opposed in none of the Np–Np pairs at 4.09 Å, none at 7.07 Å and all at 7.89 Å", "energy_meV_per_magnetic_atom": -0.1}, {"order": "parallel spins", "energy_meV_per_magnetic_atom": 0}, {"order": "spins opposed in all of the Np–Np pairs at 4.09 Å, none at 7.07 Å and all at 7.89 Å", "energy_meV_per_magnetic_atom": 15.2}]}, "ground_state": {"method": "r²SCAN+U", "program": "dft", "energy_above_hull_meV_per_atom": 22}, "notes_on_the_results": {"notes": ["By their coarse meshes of k-points, the list's energies can be several meV off.", "The crystal's relaxation moved far from the starting structure.", "The crystal's relaxation began in space group C2/m with 19 atoms in the primitive cell, and didn't keep that symmetry.", "The magnetic order is undecided, since the lowest states are too close to rank with confidence. One of them has opposed spins and no net moment, and the values are for another.", "This is the lowest state found from 22 collinear starts (one more did not converge). The list's distances and energies, per Np, are from rougher runs with fewer k-points, on the structure relaxed from parallel spins. With the full k-points, and relaxed only where that promised a gain, the best other state lies within 0.1 meV per Np of it. The list leaves out further states, from +2.6 up.", "The electrons with a U may settle in several states, and this is the lowest that a search found in this cell. The orbitals with a U have less symmetry than the starting structure, and the atoms were free to follow. An order of f orbitals can distort a crystal far more here than it really does.", "It is a half-metal, with its gap in the minority spin.", "The crystal comes out as a metal with its U, which suits insulators: a U favours moments, and an order of charges or orbitals that would open a gap can be missed."]}}